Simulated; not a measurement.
{"formula": "Ca2MnGaO5", "space_group": "Ima2", "property": "surface energy and work function", "of": {"face": "(1 1 0)", "termination": "half a plane of Mn, with CaO at 0.40 Å beneath it as cut"}, "method": {"name": "r²SCAN on a slab", "program": "dft", "known_error": "In our r²SCAN tests on four faces of Fe and Ni, work functions were 0.25 to 1.0 eV too low, and Fe's mean surface energy matched measurement; other magnets' are untested."}, "notes": ["The slab was started in the crystal's magnetic order, and no other was tried at the face.", "The surface stress is rough: in our test on one face of a metal, it went from 0.8 to 1.9 N/m with the mesh and the thickness.", "The moments are sizes, for each element's outermost atoms, however deep those lie. Each is within a sphere whose radius is about 0.4 of its atom's shortest bond, so a change in that bond at the face changes the value by that alone.", "The cut leaves half of one plane on each side, and a face that ends in a whole plane can have very different values.", "The cut breaks 18.9 Ca–O (2.30 to 2.58 Å) and 7.1 Mn–O (1.92 to 2.18 Å) bonds per nm², for the two new faces together.", "The slab's atoms weren't shaken in DFT, so any distortion that orders the orbitals at the face may have been missed. In our tests with a U on six faces whose ions have a choice of orbitals, shaking lowered two surface energies, by 12 and 23%.", "The slab is bare and stoichiometric. A learned potential (PET-OMat) chose its cut and starting positions, from which r²SCAN relaxed it, with its middle held. A reconstruction may have been missed, and no other thickness was tried.", "The remaining notes are on the crystal's structure and ground state.", "Without a U, r²SCAN can turn an insulating oxide or halide with moments into a metal.", "r²SCAN can give a metal moments that are too large, or that the real one lacks, and can choose the wrong order."], "caution": "Some of these results are doubtful; see the notes after them.", "structure": {"cell": {"a": 14.921, "b": 5.546, "c": 5.308}, "sites": [["Ca", "8c", 0.1087, 0.0273, 0], ["Mn", "4a", 0, 0, 0.4887], ["Ga", "4b", 0.25, 0.5681, 0.0325], ["O", "4b", 0.25, 0.6219, 0.3859], ["O", "8c", 0.0129, 0.746, 0.2401], ["O", "8c", 0.1432, 0.0703, 0.4537]], "relaxed_in": "r²SCAN", "starting_structure": "a calculated one from the Materials Project", "slab": {"atoms": 72, "thickness_A": 10.4, "surface_cell": {"a": 5.31, "b": 15.92, "gamma": 90.0}}}, "values": {"surface_energy_J_per_m2": 1.47, "work_function_eV": 3.29, "tensile_surface_stress_averaged_over_directions_N_per_m": 0.6, "outer_atoms_move_out_from_slab_middle_A": {"Mn": -0.19}, "moment_within_spheres_of_topmost_atoms_μB": {"Mn": 3.55}, "their_moment_within_spheres_in_the_crystal_μB": {"Mn": 3.29}}, "ground_state": {"method": "r²SCAN", "program": "dft", "energy_above_hull_meV_per_atom": 0, "magnetic_order": "ferromagnetic", "kind_of_order_is_decided_in_this_method": false}, "notes_on_the_results": {"notes": ["In r²SCAN+U (U = 1.7 eV on Mn) the crystal is a metal. Here it's relaxed and cut without the U, which our slabs keep only for closed shells, or for magnets with a clear gap. The slab's d or f electrons may still have settled in other orbitals than the crystal's, which isn't checked directly.", "Another cut of this face gives 1.48 J/m², as the mean of its two sides.", "Another cut of this face gives 1.27 J/m², as the mean of its two sides.", "The remaining notes are on the crystal's structure and ground state.", "The magnetic order is undecided, since the lowest states are too close to rank with confidence."]}, "run_times": {"this_property": ["The learned potential PET-OMat, first guess at the structure, which DFT may not use (18 atoms): 19 s on 4 vCPUs (AMD EPYC).", "The learned potential PET-OMat, screening and relaxations of candidate slabs, 3 runs (at most 96 atoms): from 2.7 min (1 face) to 5.2 min (12 faces) on 16 vCPUs (AMD EPYC), summing to 11 min.", "r²SCAN relaxation in a fixed cell, 6 runs (spin-polarised, cell with vacuum): from 2.6 min (36 atoms, 49 k-points, 7 steps) to 5.6 min (72 atoms, 20 k-points, 6 steps) on 16 vCPUs (AMD EPYC), summing to 22 min.", "r²SCAN single point, 11 runs (spin-polarised): from 1.8 min (18 atoms, 1,056 k-points) to 6.1 min (72 atoms, 42 k-points, cell with vacuum) on 16 vCPUs (AMD EPYC), summing to 41 min.", "r²SCAN single point with band energies (72 atoms, 44 k-points, bands at 18 k-points, spin-polarised, cell with vacuum): 6.8 min on 16 vCPUs (AMD EPYC).", "Together these used 22 vCPU-hours.", "These runs were for 6 cuts of its faces together."]}}